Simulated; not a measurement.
{"material": "amorphous Sb₂₁Si₁₆Te₅₆.₇Se₆.₃", "family": "chalcogenide glasses", "design": {"Ge": 0, "As": 0, "Sb": 21, "Si": 16, "Ga": 0, "chalcogens": {"Te": 90, "Se": 10}}, "nominal_atomic_percent": {"Sb": 21, "Si": 16, "Te": 56.7, "Se": 6.3}, "method": "One small cell of this glass, which a learned potential quenched from the melt. r²SCAN-D3 in the DFT code relaxed the atoms without spin, in a cell whose volume the potential had set, and HSE06 was run on the result. A gap lies between a cell's highest filled and lowest empty levels at Γ. The gap without tail states leaves about four orbitals per hundred atoms out of each band. The formation energy is from the elements' crystals, with no correction. The quench is many orders of magnitude faster than any real melt's, and the glass has no hydrogen or pores, so a deposited film may be denser or lighter. This composition may crystallise or unmix when it is really melted. In tests r²SCAN-D3 lowered the potential's resting cells by 20 to 75 meV/atom, so the potential's structures are approximate. No glass with Sb and without Ge was compared with measurements. In such selenides this potential has given Sb four Se at 2.72 Å, where measured Ge–Ga–Sb–Se glasses have three at 2.58 Å, so this network may be its artefact.", "check_against_measurements": "None of these values has been checked against measurements.", "atoms_in_the_cell": {"Sb": 16, "Se": 5, "Si": 12, "Te": 44}, "shows_crystalline_order": false, "formation_energy_ev_per_atom": -0.024, "r2scan_gap_ev": 0.842, "r2scan_gap_without_tail_states_ev": 1.323, "hse06_gap_ev": 1.162, "hse06_gap_without_tail_states_ev": 1.678, "relaxation": {"converged": true, "steps": 36, "energy_change_ev": -2.44, "largest_force_left_ev_per_angstrom": 0.036}, "structure_from_the_learned_potential": {"cubic_cell_side_angstrom": 14.004, "positions_angstrom": {"Sb": [[4.959, 9.714, 2.42], [6.019, 9.971, 8.613], [13.324, 9.374, 7.123], [11.764, 12.114, 9.895], [7.678, 3.386, 4.984], [1.325, 7.369, 3.517], [1.773, 3.812, 1.55], [3.701, 13.337, 7.378], [8.035, 5.26, 13.219], [7.27, 13.372, 10.424], [6.289, 4.009, 2.412], [0.205, 0.365, 12.956], [11.012, 4.914, 7.546], [11.178, 11.56, 0.699], [1.396, 11.013, 11.128], [1.79, 0.835, 4.778]], "Se": [[6.403, 6.958, 6.771], [5.218, 4.887, 9.616], [3.041, 6.337, 6.628], [4.848, 7.254, 3.383], [7.89, 0.838, 4.408]], "Si": [[4.56, 7.736, 5.591], [5.38, 2.731, 13.031], [2.419, 4.781, 11.844], [11.006, 12.432, 4.75], [7.452, 9.813, 12.595], [4.947, 5.257, 7.357], [3.686, 9.972, 5.711], [3.467, 3.504, 10.218], [10.063, 8.079, 13.59], [10.041, 0.586, 5.065], [5.34, 3.203, 6.202], [0.402, 4.928, 9.069]], "Te": [[1.266, 7.974, 0.727], [9.928, 8.627, 6.954], [12.727, 12.487, 2.918], [5.511, 11.744, 5.869], [8.484, 11.326, 8.868], [10.186, 0.789, 7.604], [1.525, 6.721, 10.526], [11.745, 8.756, 1.267], [3.881, 1.365, 11.516], [1.041, 1.154, 2.01], [5.667, 1.54, 1.229], [0.379, 3.875, 13.02], [13.569, 2.182, 5.892], [8.647, 11.96, 2.049], [3.771, 8.809, 0.012], [2.538, 10.694, 3.571], [8.633, 3.063, 8.036], [13.118, 9.484, 10.412], [0.319, 13.444, 10.03], [8.99, 4.117, 1.595], [9.866, 9.842, 11.785], [0.474, 11.668, 13.754], [2.11, 10.165, 7.679], [10.698, 5.88, 12.554], [13.162, 8.997, 4.294], [5.704, 1.307, 7.801], [7.734, 8.294, 0.672], [10.374, 0.548, 11.008], [4.438, 5.119, 13.39], [6.913, 12.235, 13.056], [7.659, 2.732, 11.922], [13.722, 5.058, 2.999], [12.428, 12.225, 6.895], [4.612, 12.12, 9.874], [10.023, 6.454, 5.233], [10.125, 6.971, 9.244], [9.319, 10.623, 4.42], [3.511, 3.077, 4.472], [12.424, 3.731, 10.002], [6.026, 8.446, 11.06], [1.933, 3.011, 8.296], [11.512, 2.349, 3.985], [11.405, 0.659, 13.585], [13.684, 6.136, 6.985]]}}, "structure_relaxed_by_dft": {"cubic_cell_side_angstrom": 14.004, "positions_angstrom": {"Sb": [[4.538, 9.901, 1.919], [5.846, 9.906, 8.547], [13.103, 8.883, 7.529], [12.245, 11.761, 10.063], [7.486, 3.402, 4.739], [0.904, 7.586, 3.496], [1.682, 4.191, 1.898], [3.927, 13.372, 6.86], [8.108, 5.347, 12.874], [7.252, 13.26, 10.421], [5.787, 4.064, 2.445], [0.885, 0.652, 12.479], [10.964, 4.587, 7.23], [10.734, 11.537, 0.84], [1.959, 10.698, 11.826], [1.015, 0.644, 4.513]], "Se": [[6.327, 6.729, 6.35], [5.19, 5.042, 9.258], [3.042, 5.942, 5.782], [5.057, 7.52, 2.943], [7.866, 0.885, 4.143]], "Si": [[4.53, 7.603, 5.158], [5.567, 2.762, 12.999], [2.63, 4.981, 11.812], [10.955, 12.571, 4.859], [7.465, 9.739, 12.373], [4.813, 5.074, 6.974], [3.755, 9.827, 5.611], [3.557, 3.654, 10.119], [10.064, 7.994, 13.701], [9.895, 0.653, 5.157], [5.317, 2.925, 6.12], [0.425, 5.093, 9.065]], "Te": [[0.111, 8.79, 1.036], [10.177, 8.465, 7.426], [12.441, 12.564, 2.81], [5.672, 11.547, 5.565], [8.432, 11.252, 8.896], [10.047, 0.798, 7.674], [1.737, 6.85, 10.351], [11.18, 8.86, 1.793], [4.143, 1.511, 11.321], [0.678, 1.574, 1.851], [5.297, 1.581, 1.17], [0.654, 4.479, 13.272], [13.323, 2.393, 5.937], [8.357, 11.887, 2.321], [2.849, 8.674, 13.97], [2.385, 10.59, 3.599], [8.567, 3.106, 8.014], [13.215, 9.984, 12.103], [0.8, 13.078, 10.046], [8.372, 4.717, 1.62], [9.831, 9.311, 11.514], [2.148, 12.564, 13.911], [2.563, 9.861, 7.77], [10.928, 5.669, 13.335], [13.226, 9.443, 4.815], [5.831, 1.177, 7.831], [7.597, 8.268, 0.436], [10.845, 13.983, 11.078], [4.722, 5.214, 13.262], [7.063, 12.133, 13.046], [7.902, 2.636, 12.065], [13.352, 5.272, 2.99], [12.573, 12.357, 6.753], [4.627, 12.216, 9.608], [10.045, 6.627, 5.425], [10.851, 6.107, 9.608], [9.245, 10.727, 4.697], [3.771, 1.634, 4.525], [12.507, 3.866, 10.16], [5.705, 8.565, 11.058], [1.9, 3.117, 8.334], [11.257, 2.54, 4.13], [12.151, 0.529, 13.418], [13.697, 6.163, 6.893]]}}, "run_times": ["a learned potential's quench at 0.5 K/ps in LAMMPS, 4 melts to a run, 4 runs (399 to 400 atoms): 4,482 to 6,600 s each on 4 vCPUs (AMD EPYC).", "a learned potential's quench of 6 small cells in LAMMPS (79 atoms): 231 s on 4 vCPUs (AMD EPYC).", "r²SCAN-D3 relaxation, 6 runs (77 to 83 atoms): 163 to 682 s each on 16 vCPUs (AMD EPYC, Intel Xeon).", "r²SCAN-D3 single point, 6 runs (77 to 83 atoms): 8 to 21 s each on 16 vCPUs (AMD EPYC, Intel Xeon).", "HSE06 single point, 6 runs (77 to 83 atoms): 30 to 76 s each on 16 vCPUs (AMD EPYC, Intel Xeon)."]}